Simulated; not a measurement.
{"formula": "KLi6SbO6", "space_group": "R-3m", "property": "Mössbauer parameters", "of": {"nucleus": "121Sb"}, "method": {"name": "r²SCAN", "program": "dft", "known_error": "In our tests its isomer shifts missed 16 measured ones by 0.5 mm/s on average, and its quadrupole couplings missed 83 measured ones of various elements, three of them Sb's, by 10% in the median."}, "notes": ["The parameters are for atoms at rest. Velocities are for the γ ray of 37.13 keV. The coupling is eQVzz, for the ground level's tabulated quadrupole moment Q of −543 mb (Stone, IAEA, INDC(NDS)-0833, 2021).", "The isomer shift is against InSb, from the density at the nucleus by a straight line that is fitted to the measured shifts of 16 sites. In our tests that line put InSb itself at +0.47 mm/s, and not at zero. How well it ranks similar crystals hasn't been tested.", "Spin–orbit coupling is left out, which can move the gradients at and beside Sb. In our tests it moved some heavy elements' by next to nothing, and Bi's in Bi₂Se₃ by over half.", "The remaining notes are on the crystal's structure and ground state.", "The gap in r²SCAN is typically 20 to 30% too narrow, by our tests."], "structure": {"cell": {"a": 8.23, "c": 7.139}, "sites": [["K", "3a", 0, 0, 0], ["Li", "18g", 0.3435, 0, 0.5], ["Sb", "3b", 0, 0, 0.5], ["O", "18h", 0.1182, 0.8818, 0.655]], "relaxed_in": "r²SCAN", "starting_structure": "a calculated one, made by putting other elements into a structure from the Materials Project or the Crystallography Open Database and relaxing it with the learned potential PET-OMat"}, "values": {"sites": {"Sb": {"isomer_shift_mm_per_s": 7.87, "quadrupole_coupling_mm_per_s": -1.36, "Vzz_1e21_V_per_m2": 3.1, "asymmetry": 0, "Vzz_axis": "along c"}}}, "ground_state": {"method": "r²SCAN", "program": "dft", "energy_above_hull_meV_per_atom": 0, "magnetic_order": "none"}, "notes_on_the_results": {"notes": ["By Löwdin's projections, Sb's valence shell holds 1.00 s and 1.85 p electrons, of which the p orbital along the axis of Vzz holds 0.61 electrons, and the two across it 0.62 each on average. These counts move charge from anions to cations, so they compare only between sites with like neighbours, and to about 0.03 electron. In our tests an imbalance of under 0.2 electron followed the gradient poorly. In a few test crystals an s electron was worth about −19 mm/s of shift, and a p electron +1."]}, "run_times": {"this_property": ["r²SCAN single point with electric field gradients (14 atoms, 7×7×7 k-mesh): 12 s on 4 vCPUs (Intel Xeon).", "r²SCAN single point (14 atoms, 7×7×7 k-mesh): 16 s on 4 vCPUs (Intel Xeon).", "Together these used 1.9 vCPU-minutes."]}}